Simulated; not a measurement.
{"stack_from_the_bottom_up": "Ir(111) | 3 atomic planes of N-terminated TiN(111) | Ir(111)", "subject": "The electrical resistance and the adhesion of a thin crystalline layer between two conductors, as at the floor of a via in a chip's wiring.", "series": ["Conductors on both sides of 3 atomic planes of N-terminated TiN(111) (what changes is the conductor, and with it the match of the lattices)", "Films of N-terminated TiN(111) between two crystals of Ir(111) (what changes is the film's thickness)"], "method": {"structure": "Plane-wave PAW r²SCAN in our DFT code, at 0 K, with a smooth cutoff centred on 570 eV and no spin–orbit coupling. The slab has 197 atoms and 102 Å², with vacuum beyond it and a dipole correction. Its crystals share one plane lattice, at which each bulk was relaxed along the normal. Each lead's outer planes keep that bulk's spacing, and the upper ones move as one block. The rest was relaxed with 8 k-points in the plane and 0.2 eV of Gaussian smearing, without spin.", "search": "The learned potentials PET-MAD-XS and PET-MAD proposed forms, in 855 relaxations and short anneals. Those varied each crystal's translation and twin, and the number of each lead's atoms at its face (by whole formula units), which come from or go to its bulk. 2 of 2 independent searches ended within 0.01 J/m² of PET-MAD's lowest. r²SCAN relaxed 6 forms, and the lowest that kept both leads' crystals whole is given. The faces, their terminations and orientation, and the repeat were chosen, and not searched. The interfaces were kept sharp, so mixing and reaction weren't tried.", "resistance": "Landauer transmission at zero bias between two semi-infinite perfect crystals, from plane-wave PAW DFT in our DFT code, in r²SCAN, PBEsol and LAK (the meta-GGA of Lebeda, Aschebrock and Kümmel), all on one structure. The junction's potential comes from a slab of 357 atoms, with about 15 Å or more of each crystal, k-points that span 38 Å or more, a Gaussian smearing of 0.1 eV and no search for lower electronic states. Each crystal's potential comes from a bulk run of its own. The plane waves fade out smoothly around 570 eV in r²SCAN, 480 eV in PBEsol and 570 eV in LAK. The conductance per area, G, is averaged over the electrons' energies at 300 K, with the atoms at rest, and is summed over 52 inequivalent k-points in r²SCAN, on a fixed mesh of 10×10. With G₁ and G₂ the perfect crystals' ballistic conductances, the specific resistance is 1/G − (1/G₁ + 1/G₂)/2, a formula that takes the arriving electrons' directions to be randomised. 1 fΩ m² is 10⁻¹⁵ Ω m².", "adhesion": "The work of adhesion parts two materials. A bare lead is left with a perfect, pure face, for which any atoms come from or go to its bulk, and a film stays on its other side. The stack has the same layers from both ends, so only its upper side was parted. Each half keeps the stack's plane lattice, and was shaken and relaxed by r²SCAN, with no search for reconstructions. The energies are single points with 16 k-points and 0.15 eV of smearing, extrapolated to none, each with a search for lower electronic states, which tries other magnetic orders in r²SCAN only. PBEsol and RPBE use r²SCAN's structures, scaled evenly to their own mean volume of the two leads."}, "checks_and_errors": {"resistance": "This method missed its lab check. On sharp joins of 27 pairs of elemental metals, the main method differed from the resistances measured in cold, mostly sputtered multilayers by a factor of 1.8 on average, with 16 too high, and several off by over threefold. A magnet counted by a quarter of the sum of its two spins' resistances. Without the 4 pairs that mix most in those samples the mean factor was 1.6. Where two pairs' measurements differ by over 75%, it ordered them rightly 83% of the time. Through a layer of h-BN it was many orders of magnitude under the one measurement, whose transferred sheet may not have been in clean contact. We found no usable measurement for a conducting liner, a residue or a compound's join. As a second code, SIESTA with TBtrans repeated 88 of our smaller junctions in PBEsol, on the same structures and by the same formula. Of those, 53 had a liner or residue, and 81 were drawn at random. It gave no result on 2 more. It hadn't finished 2 more. Our DFT code's whole resistance differed from SIESTA's by a median 1.9%, and by at most 17%.", "adhesion": "Works of adhesion missed our lab check, on 12 similar pairs, nearly all with Cu. Clean cells at 0 K differed from the measurements, most of which were made hot, by 99% of their size on average (10 too high).", "our_tests_of_these_stacks": "In 12 stacks, longer leads with refined k-points moved the resistance by under 4%, but by 9% through graphene. In eight, denser k-points moved the work by under 1%. Relaxing 4 Å more of each lead moved the work by up to 3%, and the resistance by up to 4% in six joins and by 5, 9 and 21% through three crystalline films. In 11 such stacks drawn at random, a search of twice the effort from another seed found a form over 0.01 J/m² lower once, by 0.08 J/m². The match matters more: Mo(001) | TiN(001) | Mo(001) had about three times the resistance and twice the adhesion with Mo[100] along TiN[110], atom for atom, as with their cube axes aligned, at 8:9 cells.", "limits": "The film has no vacancies or grain boundaries, and its atoms are at rest, so it lacks a real film's own resistivity, and its resistance needn't rise with its thickness. A real liner is often amorphous, off its formula or oxidised. A small repeat has no widely spaced misfit dislocations, and fixes the crystals' orientation and strain."}, "layers_in_r²SCAN": {"lower Ir": {"crystal": "fcc", "surface_cells": 16, "principal_strains_in_the_plane_percent": [-0.3, -0.3], "strain_along_the_normal_percent": 0.1}, "TiN": {"crystal": "rock salt", "surface_cells": 13, "principal_strains_in_the_plane_percent": [0.5, 0.5], "height_from_its_lowest_atom_to_its_highest_A": 3.08, "mean_and_largest_distance_of_an_atom_from_its_crystal's_site_A": [0.26, 0.41], "least_angle_between_its_closest_rows_of_metal_atoms_and_those_of_the_crystal_below_deg": 14}, "upper Ir": {"crystal": "fcc", "surface_cells": 16, "principal_strains_in_the_plane_percent": [-0.3, -0.3], "strain_along_the_normal_percent": 0.1, "least_angle_between_its_closest_rows_of_metal_atoms_and_those_of_the_crystal_below_deg": 14, "orientation": "the lower lead's"}, "atoms_added_to_the_lower_and_the_upper_lead's_perfect_face": [-1, -1]}, "resistance": {"by_method": {"r²SCAN": {"specific_resistance_fOhm_m2": 2.79, "conductance_per_fOhm_m2": 0.301, "perfect_crystal's_ballistic_conductance_per_fOhm_m2": 1.88, "percent_of_channels_reflected": 84.0, "change_in_the_resistance_on_every_other_k_point_percent": 1.9}, "PBEsol": {"specific_resistance_fOhm_m2": 2.28, "conductance_per_fOhm_m2": 0.3567, "perfect_crystal's_ballistic_conductance_per_fOhm_m2": 1.9, "percent_of_channels_reflected": 81.2, "change_in_the_resistance_on_every_other_k_point_percent": 1.7}, "LAK": {"specific_resistance_fOhm_m2": 3.28, "conductance_per_fOhm_m2": 0.2618, "perfect_crystal's_ballistic_conductance_per_fOhm_m2": 1.85, "percent_of_channels_reflected": 85.8, "change_in_the_resistance_on_every_other_k_point_percent": 2.3}, "PBEsol+SOC": {"no_result": "It ran out of memory."}}, "range_across_methods_as_percent_of_their_mean": 36.0, "what_it_adds_to_a_via_of_10_by_10_nm_in_r²SCAN_ohm": 27.9}, "adhesion": {"TiN | upper Ir": {"work_of_adhesion_J_m2": {"r²SCAN": 2.72, "PBEsol": 3.01, "RPBE": 1.76}, "work_functions_of_the_parted_faces_in_r²SCAN_eV": {"lower half": 6.66, "upper half": 5.57}}}, "other_low_forms": [{"r²SCAN_energy_over_the_given_form_J_m2": 0.006, "r²SCAN_specific_resistance_fOhm_m2": 2.67}], "with_copper_for_comparison": {"Cu(111) | 3 atomic planes of N-terminated TiN(111) | Cu(111)": {"specific_resistance_fOhm_m2": {"r²SCAN": 2.14, "PBEsol": 1.83, "LAK": 2.37}, "work_of_adhesion_J_m2": {"r²SCAN": 3.61, "PBEsol": 3.61, "RPBE": 2.35}}}, "bonds_and_charges_in_r²SCAN": {"lower Ir | TiN": {"spacing_of_the_two_first_layers_A": 1.75, "their_ranges_of_heights_A": [0.23, 0.7], "pairs_of_the_two_materials": {"Ir-N": {"shortest_A": 1.98, "within_2.54_A": {"per_nm2": 19.6, "mean_A": 2.05}}, "Ir-Ti": {"shortest_A": 2.77, "within_3.43_A": {"per_nm2": 18.6, "mean_A": 3.1}}}, "atoms_at_the_interface": {"lower Ir": {"Ir": {"atoms": 15, "mean_bader_charge_e": 0.28}}, "TiN": {"N": {"atoms": 13, "mean_bader_charge_e": -1.33}}}}, "TiN | upper Ir": {"spacing_of_the_two_first_layers_A": 1.75, "their_ranges_of_heights_A": [0.68, 0.23], "pairs_of_the_two_materials": {"N-Ir": {"shortest_A": 1.97, "within_2.54_A": {"per_nm2": 19.6, "mean_A": 2.05}}, "Ti-Ir": {"shortest_A": 2.79, "within_3.43_A": {"per_nm2": 19.6, "mean_A": 3.14}}}, "atoms_at_the_interface": {"TiN": {"N": {"atoms": 13, "mean_bader_charge_e": -1.32}}, "upper Ir": {"Ir": {"atoms": 15, "mean_bader_charge_e": 0.29}}}}, "the leads' deeper relaxed planes": {"lower Ir": {"Ir": {"atoms": 32, "mean_bader_charge_e": 0.0}}, "upper Ir": {"Ir": {"atoms": 32, "mean_bader_charge_e": 0.0}}}, "net_bader_charge_e_per_nm2": {"lower Ir": 4.2, "TiN": -8.4, "upper Ir": 4.2}}, "structure": {"about": "The relaxed slab. Its first 32 atoms and its next 32 are perfect crystal, which the lower and the upper lead continue.", "cell_A": [[10.8468, 0.0, 0.0], [-5.4234, 9.3936, 0.0], [0.0, 0.0, 37.0]], "atoms_A": [["Ir", 0.441, 7.302, 8.723], ["Ir", 4.508, 0.256, 8.723], ["Ir", 3.152, 2.605, 8.723], ["Ir", 1.796, 4.953, 8.723], ["Ir", 3.152, 7.302, 8.723], ["Ir", 7.22, 0.256, 8.723], ["Ir", 5.864, 2.605, 8.723], ["Ir", 4.508, 4.953, 8.723], ["Ir", 5.864, 7.302, 8.723], ["Ir", 9.932, 0.256, 8.723], ["Ir", 8.576, 2.605, 8.723], ["Ir", 7.22, 4.953, 8.723], ["Ir", -2.271, 7.302, 8.723], ["Ir", 1.796, 0.256, 8.723], ["Ir", 0.441, 2.605, 8.723], ["Ir", -0.915, 4.953, 8.723], ["Ir", -0.915, 8.084, 6.5], ["Ir", 3.152, 1.039, 6.5], ["Ir", 1.796, 3.388, 6.5], ["Ir", 0.441, 5.736, 6.5], ["Ir", 1.796, 8.084, 6.5], ["Ir", 5.864, 1.039, 6.5], ["Ir", 4.508, 3.388, 6.5], ["Ir", 3.152, 5.736, 6.5], ["Ir", 4.508, 8.084, 6.5], ["Ir", 8.576, 1.039, 6.5], ["Ir", 7.22, 3.388, 6.5], ["Ir", 5.864, 5.736, 6.5], ["Ir", -3.627, 8.084, 6.5], ["Ir", 0.441, 1.039, 6.5], ["Ir", -0.915, 3.388, 6.5], ["Ir", -2.271, 5.736, 6.5], ["Ir", 0.443, 7.101, 27.734], ["Ir", 4.511, 0.055, 27.734], ["Ir", 3.155, 2.404, 27.734], ["Ir", 1.799, 4.752, 27.734], ["Ir", 3.155, 7.101, 27.734], ["Ir", 7.222, 0.055, 27.734], ["Ir", 5.866, 2.404, 27.734], ["Ir", 4.511, 4.752, 27.734], ["Ir", 5.866, 7.101, 27.734], ["Ir", 9.934, 0.055, 27.734], ["Ir", 8.578, 2.404, 27.734], ["Ir", 7.222, 4.752, 27.734], ["Ir", -2.269, 7.101, 27.734], ["Ir", 1.799, 0.055, 27.734], ["Ir", 0.443, 2.404, 27.734], ["Ir", -0.913, 4.752, 27.734], ["Ir", 1.799, 6.318, 29.957], ["Ir", 0.443, 8.666, 29.957], ["Ir", 4.511, 1.621, 29.957], ["Ir", 3.155, 3.969, 29.957], ["Ir", 4.511, 6.318, 29.957], ["Ir", 3.155, 8.666, 29.957], ["Ir", 7.222, 1.621, 29.957], ["Ir", 5.866, 3.969, 29.957], ["Ir", -3.625, 6.318, 29.957], ["Ir", -4.98, 8.666, 29.957], ["Ir", -0.913, 1.621, 29.957], ["Ir", -2.269, 3.969, 29.957], ["Ir", -0.913, 6.318, 29.957], ["Ir", -2.269, 8.666, 29.957], ["Ir", 1.799, 1.621, 29.957], ["Ir", 0.443, 3.969, 29.957], ["N", -1.993, 5.731, 16.844], ["N", 1.149, 4.798, 17.221], ["N", 3.867, 4.012, 17.048], ["N", 6.994, 3.324, 16.763], ["N", -0.994, 2.595, 17.057], ["N", 1.801, 1.819, 16.686], ["N", 4.65, 1.109, 17.199], ["N", 7.729, 0.297, 17.369], ["N", 5.013, 9.217, 17.342], ["N", -2.8, 8.508, 17.096], ["N", 0.323, 7.744, 17.329], ["N", 3.112, 7.051, 17.391], ["N", 5.936, 6.469, 17.177], ["Ti", -3.196, 6.738, 18.267], ["Ti", -0.307, 6.016, 17.905], ["Ti", 2.696, 5.349, 18.32], ["Ti", 5.616, 4.648, 17.945], ["Ti", 8.471, 3.869, 17.988], ["Ti", 0.503, 3.288, 18.332], ["Ti", 3.71, 2.466, 18.281], ["Ti", 6.474, 1.665, 17.891], ["Ti", 9.317, 0.99, 18.566], ["Ti", 1.238, 0.222, 18.16], ["Ti", -0.995, 8.82, 18.213], ["Ti", 1.88, 8.166, 18.551], ["Ti", 4.754, 7.409, 18.463], ["N", 7.226, 4.995, 19.083], ["N", -0.766, 4.484, 19.119], ["N", 2.331, 3.544, 19.38], ["N", 5.351, 2.853, 19.114], ["N", 8.07, 2.359, 19.114], ["N", 0.301, 1.566, 19.25], ["N", 3.16, 0.833, 19.765], ["N", 5.949, 0.097, 19.427], ["N", 3.389, 8.733, 19.716], ["N", -4.346, 8.066, 19.411], ["N", -1.548, 7.185, 19.181], ["N", 1.464, 6.314, 19.599], ["N", 4.458, 5.604, 19.281], ["Ir", 1.791, 0.004, 21.028], ["Ir", 0.351, 2.302, 21.128], ["Ir", -0.915, 4.672, 21.104], ["Ir", -2.146, 7.052, 21.106], ["Ir", 4.613, 0.048, 20.998], ["Ir", 3.088, 2.491, 21.0], ["Ir", 1.816, 4.762, 20.989], ["Ir", 0.505, 7.034, 21.168], ["Ir", 7.221, 0.006, 21.063], ["Ir", 5.781, 2.555, 21.078], ["Ir", 4.523, 4.907, 21.147], ["Ir", 9.899, -0.008, 21.223], ["Ir", 8.468, 2.402, 21.072], ["Ir", 7.225, 4.81, 21.077], ["Ir", 5.939, 7.16, 21.175], ["Ir", -2.253, 8.665, 23.295], ["Ir", 1.799, 1.61, 23.298], ["Ir", 0.457, 3.952, 23.284], ["Ir", -0.899, 6.285, 23.312], ["Ir", 0.449, 8.655, 23.296], ["Ir", 4.494, 1.633, 23.273], ["Ir", 3.163, 3.99, 23.279], ["Ir", 1.818, 6.312, 23.313], ["Ir", 3.14, 8.649, 23.344], ["Ir", 7.182, 1.625, 23.279], ["Ir", 5.867, 4.001, 23.296], ["Ir", 4.506, 6.347, 23.315], ["Ir", -4.975, 8.666, 23.34], ["Ir", 9.897, 1.613, 23.321], ["Ir", -2.277, 3.955, 23.296], ["Ir", -3.6, 6.312, 23.32], ["Ir", -0.905, 7.89, 25.512], ["Ir", 3.158, 0.842, 25.513], ["Ir", 1.799, 3.189, 25.526], ["Ir", 0.442, 5.535, 25.54], ["Ir", 1.808, 7.888, 25.543], ["Ir", 5.869, 0.842, 25.531], ["Ir", 4.503, 3.188, 25.51], ["Ir", 3.142, 5.542, 25.536], ["Ir", 4.51, 7.87, 25.554], ["Ir", 8.576, 0.84, 25.539], ["Ir", 7.22, 3.181, 25.536], ["Ir", 5.864, 5.532, 25.539], ["Ir", -3.616, 7.876, 25.55], ["Ir", 0.449, 0.831, 25.524], ["Ir", -0.909, 3.188, 25.526], ["Ir", -2.269, 5.531, 25.544], ["Ir", 3.163, 2.658, 15.433], ["Ir", 4.594, 0.356, 15.329], ["Ir", 0.442, 7.39, 15.369], ["Ir", 1.692, 4.991, 15.309], ["Ir", 0.336, 2.602, 15.476], ["Ir", 1.868, 0.159, 15.465], ["Ir", -2.294, 7.287, 15.464], ["Ir", -0.976, 4.999, 15.268], ["Ir", 8.583, 2.669, 15.412], ["Ir", 10.015, 0.109, 15.376], ["Ir", 5.848, 7.151, 15.31], ["Ir", 5.906, 2.672, 15.246], ["Ir", 7.335, 0.262, 15.405], ["Ir", 3.148, 7.243, 15.392], ["Ir", 4.433, 4.894, 15.281], ["Ir", 1.782, 3.387, 13.157], ["Ir", 3.152, 1.051, 13.161], ["Ir", -0.931, 8.1, 13.172], ["Ir", 0.425, 5.762, 13.135], ["Ir", -0.923, 3.395, 13.164], ["Ir", 0.457, 1.028, 13.188], ["Ir", -3.638, 8.062, 13.181], ["Ir", -2.295, 5.747, 13.131], ["Ir", 7.232, 3.408, 13.118], ["Ir", 8.612, 1.037, 13.187], ["Ir", 4.505, 8.056, 13.16], ["Ir", 5.866, 5.709, 13.141], ["Ir", 4.507, 3.386, 13.12], ["Ir", 5.9, 1.048, 13.144], ["Ir", 1.805, 8.098, 13.169], ["Ir", 3.131, 5.744, 13.131], ["Ir", 0.431, 4.16, 10.94], ["Ir", 1.794, 1.818, 10.946], ["Ir", -2.271, 8.865, 10.932], ["Ir", -0.916, 6.519, 10.915], ["Ir", -2.281, 4.165, 10.915], ["Ir", -0.92, 1.814, 10.927], ["Ir", -4.976, 8.867, 10.948], ["Ir", -3.617, 6.513, 10.916], ["Ir", 5.865, 4.183, 10.904], ["Ir", 7.22, 1.82, 10.921], ["Ir", 3.152, 8.874, 10.925], ["Ir", 4.51, 6.525, 10.916], ["Ir", 3.144, 4.178, 10.908], ["Ir", 4.503, 1.829, 10.935], ["Ir", 0.437, 8.867, 10.935], ["Ir", 1.793, 6.524, 10.915]]}, "run_times": ["r²SCAN relaxation of a bulk crystal, in our DFT code, 2 runs (1 to 2 atoms): 5 to 6 s each on 8 vCPUs (AMD EPYC).", "r²SCAN relaxation of the bulk crystals on their common plane lattice, in our DFT code (2 atoms): 31 s on 8 vCPUs (AMD EPYC).", "search for the stack's forms with the learned potentials PET-MAD-XS and PET-MAD, 2 runs (197 atoms): 2,633 to 3,956 s each on 16 vCPUs (AMD EPYC).", "r²SCAN relaxation of the stack, in our DFT code, 6 runs (195 to 199 atoms): 50 to 225 s each on one H200.", "r²SCAN single point of a strained bulk crystal, in our DFT code (1 atoms): 18 s on 16 vCPUs (AMD EPYC).", "r²SCAN single point, in our DFT code, 4 runs (80 to 197 atoms): 111 to 314 s each on one H200.", "r²SCAN relaxation of one of the parted halves, in our DFT code, 2 runs (80 to 118 atoms): 22 to 33 s each on one H200.", "PBEsol relaxation of a bulk crystal, in our DFT code (1 atoms): 5 s on 8 vCPUs (AMD EPYC).", "PBEsol single point, in our DFT code, 3 runs (80 to 197 atoms): 31 to 73 s each on one H200.", "RPBE relaxation of a bulk crystal, in our DFT code (1 atoms): 5 s on 8 vCPUs (AMD EPYC).", "RPBE single point, in our DFT code, 3 runs (80 to 197 atoms): 35 to 82 s each on one H200.", "PBEsol single point of a strained bulk crystal, in our DFT code (1 atoms): 13 s on 16 vCPUs (AMD EPYC).", "RPBE single point of a strained bulk crystal, in our DFT code (1 atoms): 15 s on 16 vCPUs (AMD EPYC).", "r²SCAN transmission in our DFT code, 2 runs (357 atoms): 259 to 278 s each on one H200.", "PBEsol transmission in our DFT code (357 atoms): 217 s on one H200.", "LAK transmission in our DFT code (357 atoms): 256 s on one H200.", "transmission in our DFT code, with no result as it ran out of memory: 186 s on one H200.", "PBEsol+SOC transmission in our DFT code, in which at least one calculation stopped for want of memory, 2 runs: 6 to 820 s each on 32 vCPUs (AMD EPYC, Intel Xeon)."]}